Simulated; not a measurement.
{"formula": "YCuSnTe3", "space_group": "Pnma", "property": "refractive index and optical absorption", "method": {"name": "r²SCAN+rVV10 by independent particles, moved to HSE06's gap, without excitons, local fields, phonons or spin–orbit coupling", "program": "dft", "known_error": "In our tests on 54 crystals with direct gaps over 1.2 eV, it missed the refractive index measured below the gap by 3% on average, while Abbe numbers were about a quarter too high, and absorption near the edge was often only half the measured."}, "notes": ["If p, d or f levels of Te form a band edge, spin–orbit coupling mixes them, which can brighten a weak or forbidden transition, though not one that parity forbids, and can shrink the spread between polarisations.", "The onsets share the error of HSE06's gap. In our tests on 80 compounds of Cu or Ag, HSE06 missed the measured gap by 0.35 eV on average, and was usually too narrow.", "The remaining notes are on the crystal's structure and ground state.", "r²SCAN+rVV10 puts Cu's and Ag's filled d levels too high, so such a compound's gap is typically 0.6 to 1.1 eV too narrow, and can close.", "With spin–orbit coupling a gap in r²SCAN+rVV10 is usually too narrow, so it needn't be nearer the real one than the gap without."], "caution": "Some of these results are doubtful; see the notes after them.", "values": {"refractive_index_at_long_wavelengths": 3.7, "electronic_permittivity": 13.7, "refractive_index_at_589_nm": 5.12, "refractive_index_at_589_nm_by_polarisation": {"along a": 5.05, "along b": 5.2, "along c": 5.11}, "birefringence_at_long_wavelengths": 0.128, "birefringence_at_589_nm": 0.144, "abbe_number": null, "onset_of_direct_absorption_at_1_per_μm_eV": 1.81, "onset_above_band_gap_eV": 0.57, "onset_of_direct_absorption_at_10_per_μm_eV": 2.02, "direct_absorption_at_589_nm_per_μm": 12, "efficiency_of_an_ideal_solar_cell_0.5_μm_thick_by_direct_absorption_percent": 17.3}, "structure": {"cell": {"a": 11.144, "b": 4.245, "c": 14.332}, "sites": [["Y", "4c", 0.0266, 0.25, 0.2397], ["Cu", "4c", 0.2395, 0.25, 0.7244], ["Sn", "4c", 0.292, 0.25, 0.0022], ["Te", "4c", 0.0469, 0.25, 0.6119], ["Te", "4c", 0.2695, 0.25, 0.336], ["Te", "4c", 0.4059, 0.25, 0.5992]], "relaxed_in": "r²SCAN+rVV10", "starting_structure": "a calculated one from the Open Quantum Materials Database"}, "ground_state": {"method": "r²SCAN+rVV10", "program": "dft", "energy_above_hull_meV_per_atom": 46, "magnetic_order": "none"}, "notes_on_the_results": {"notes": ["Every transition is moved up by 0.41 eV, which makes the least direct gap 1.63 eV, as in HSE06. The band gap in HSE06 is 1.24 eV, and without phonons nothing is absorbed between the two.", "The transition across r²SCAN+rVV10's least direct gap, at Γ, is weak: its Kane energy 2|p|²/m is 0.18 eV, as a mean over polarisations (0.00 along a, 0.54 along b and 0.00 along c). The first transition at that point whose mean Kane energy is 1 eV or more lies 0.50 eV higher.", "Some polarisation reaches 1 per μm at 1.76 eV, and at 1.86 eV all of them do, a spread of 0.10 eV. By axis, it is first reached at 1.82 eV along a, 1.76 eV along b and 1.86 eV along c.", "Up to 9 eV, the mean ε₂, smoothed by 0.1 eV, has a peak of 28 at 3.0 eV.", "Light of 589 nm lies above the direct gap, so the index there is the real part of a complex one, which we haven't tested and which can change fast with the wavelength. The mean index rises by 0.3958 from 656 to 486 nm, for an Abbe number of 10.4, which doesn't count, since the crystal absorbs at or near those wavelengths.", "Sunlight (AM1.5G) offers 37.9 mA/cm² above the band gap of 1.24 eV, of which a film 500 nm thick on a mirror, with no reflection at its front, absorbs 20.3 by direct transitions. With only the radiative loss of a perfect absorber with that gap, a film's efficiency would be 17.3%. With so indirect a gap a real film also absorbs with a phonon's help, as silicon does, and could be far more efficient.", "Spin–orbit coupling, which is left out, narrows the least direct gap by 0.20 eV, and may move the onsets by as much.", "The remaining notes are on the crystal's structure and ground state.", "The ground state's band edges weren't searched for again with spin–orbit coupling, so its gap with that may be too wide."]}, "run_times": {"this_property": ["HSE06 single point with band energies (24 atoms, 12 k-points, bands at 8 k-points): 1.7 min on 32 vCPUs (Intel Xeon).", "HSE06 single point (24 atoms, 12 k-points): 53 s on 32 vCPUs (Intel Xeon).", "r²SCAN+rVV10 single point with independent-particle optics (24 atoms, 60 k-points, 30-point k-mesh for the optics, 324 bands, k·p interpolation between the k-points): 2.4 min on 16 vCPUs (Intel Xeon).", "r²SCAN+rVV10 single point with independent-particle optics (24 atoms, 60 k-points, 1 k-point for the optics, 57 empty bands): 23 s on 16 vCPUs (AMD EPYC).", "Together these used 2.1 vCPU-hours."]}}